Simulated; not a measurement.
{"material": "amorphous SiO₂/largely crystalline HfO₂ with an oxide layer of 75% Ho and 25% Gd", "family": "dipole layers between amorphous silica and largely crystalline hafnia", "design": {"dopant": "Ho", "codopant": "Gd", "share": 25}, "added_cations_1e14_per_cm2": {"Gd": 1.81, "Ho": 5.44}, "method": "Learned potentials made this structure. NEP89 quenched the two films, and PET-MAD relaxed them, and then, with every mass set to 25 u, melted the middle of the stack at 5000 K, held it at 3200 K for 4.5 ps, cooled it to 1400 K in 9 ps and then to 100 K, and relaxed it. r²SCAN in VASP at 420 eV (PAW, Γ point, dipole correction) then relaxed it for up to 12 steps, towards 0.12 eV/Å. Atoms tagged 0 stayed where the potentials put them, and those tagged 2 moved as one body. A threshold shift is the vacuum step of a blank, which is the same stack with a layer of HfO₂, less this stack's. The learned potential is poor for open 4f shells, so it melted Y in place of Gd, and only the DFT relaxation tells the two apart. There Gd is trivalent, with its 4f electrons held in the core, so their levels are left out of the gap. The learned potential is poor for open 4f shells, so it melted Y in place of Ho, and only the DFT relaxation tells the two apart. There Ho is trivalent, with its 4f electrons held in the core, so their levels are left out of the gap. Our DFT code has no PAW file of Eu, Gd or Yb with 4f in the core, so VASP calculated these cells. The undoped ones are our DFT code's.", "check_against_measurements": "This method missed its check: for six elements, differences between mean shifts were 0.32 V off, where 0.25 was allowed and predicting no change gives 0.44. That supports a large change's direction, and not its size. The other quantities are unchecked. Measured with Gd alone, in other stacks: about −0.35 V from a cap of unknown dose, though +0.11 V without the gate's silicon overlayer (Caraveo-Frescas et al., Applied Physics Letters, 2012). No measured shift was compared for Ho.", "limits": "There is no silicon channel, gate metal or fixed charge, and the layer was put at the interface by hand. The potentials have no explicit long-range electrostatics. PET-MAD's energies favour large dipoles more than r²SCAN's do, so it probably exaggerates differences between layers. The slab's free faces can set its gap. The melt's height is fixed by an assumed volume for each oxide, which the added thickness mostly repeats.", "note": "This is one small glass. Its step scatters from glass to glass by 0.6 to 1.2 V, depending on the layer, so only the mean of many is a prediction. A state's shares are of its weight inside VASP's PAW spheres, and another division would give other shares.", "caution": "Some of these results are doubtful; see the notes after them.", "zero_of_the_shifts": "The blank only adds HfO₂ to HfO₂, which should shift nothing, yet its vacuum step lies 0.26 ± 0.05 V from that of the stack with no layer, for an unknown cause. So the zero of these shifts is unsure by about that much, and those from the blank were mostly more negative than the measured ones. This layer's mean shift is negative from the blank and positive from the stack with no layer, so the calculation doesn't show which way it moves a threshold.", "threshold_shift_of_all_cells_V": {"mean": -0.245, "standard_error": 0.076, "cells": 127, "mean_from_the_stack_with_no_layer": 0.015}, "r2SCAN": {"vacuum_step_hafnia_less_silica_eV": -1.934, "slab_gap_eV": 4.009, "highest_filled_state_shares": {"O": 0.86, "Si": 0.0, "Hf": 0.04, "Ho": 0.1, "Gd": 0.0}, "lowest_empty_state_shares": {"O": 0.15, "Si": 0.0, "Hf": 0.85, "Ho": 0.0, "Gd": 0.0}, "threshold_shift_V": 0.433, "largest_force_left_eV_per_angstrom": 0.219, "dopants": {"Gd": {"effective_coordination_number": 6.59, "oxygen_bond_angstrom": 2.313, "share_of_its_oxygens_on_Si": 0.07, "share_of_its_oxygens_on_Hf": 0.93}, "Ho": {"effective_coordination_number": 5.15, "oxygen_bond_angstrom": 2.278, "share_of_its_oxygens_on_Si": 0.43, "share_of_its_oxygens_on_Hf": 0.61}}, "Si_O_Si_bridges": 43, "oxygens_on_one_Si": 10, "O_O_bonds": 0}, "structure_from_the_learned_potentials": {"cell_angstrom": [10.5, 10.5, 29.0], "elements": "O Si O O O O Si O O O Si O O O Si O O Si O Si O Si O O O Si O Si Si O Si Si O O O O Si O O O O O Si O O O O O Si Si Si Si O O O O O O O O Si O O Si Si Si O O Si O Si O O Hf O Hf Hf Hf Hf O Hf O Hf Hf O O Hf O Hf O Hf O Hf O O Hf O O O Hf O Hf O O O O O O O O O O Hf O O O O O O O O O O O Hf Hf Hf O Hf O O Hf O O O O Hf O Hf O Hf O O O Ho O O Ho O O O Ho O O O Gd O Ho Gd O O Ho O Ho", "tags": "01010000100110100100010101110100001000111101111011010101101111101001001111221122122112121211222211111221222112212122211112221221111212111222212111111111111111111111", "positions_angstrom": [[2.121, 7.28, 5.085], [6.011, 8.319, 9.754], [10.264, 1.556, 7.82], [4.914, 2.54, 13.657], [2.691, 8.242, 7.574], [8.355, 8.876, 6.639], [4.831, 10.38, 5.969], [0.05, 10.174, 5.859], [6.237, 1.322, 11.823], [6.27, 8.581, 8.207], [0.687, 0.964, 6.596], [2.353, 9.182, 11.22], [1.483, 2.758, 9.73], [10.127, 7.461, 5.456], [2.983, 7.819, 10.661], [0.096, 8.623, 7.872], [5.405, 4.219, 6.235], [6.057, 5.396, 9.886], [1.073, 3.748, 7.425], [0.381, 2.865, 8.579], [3.674, 9.359, 5.39], [1.561, 2.629, 11.337], [3.021, 3.514, 5.562], [8.415, 3.374, 11.76], [0.8, 4.905, 5.101], [3.472, 3.255, 13.27], [9.549, 4.451, 18.056], [5.26, 1.02, 13.05], [0.868, 6.426, 5.669], [7.109, 4.19, 9.718], [1.425, 3.586, 5.849], [3.498, 0.993, 8.191], [4.831, 1.484, 5.494], [4.603, 10.494, 7.561], [6.639, 9.602, 10.493], [6.742, 6.724, 6.478], [9.913, 8.779, 6.41], [4.023, 2.496, 7.793], [3.385, 0.684, 9.78], [9.256, 4.693, 13.908], [8.474, 0.0, 12.128], [0.45, 3.472, 12.131], [6.857, 8.356, 6.721], [5.028, 5.05, 11.097], [3.323, 6.854, 11.915], [9.566, 3.503, 9.305], [6.682, 6.886, 10.212], [1.055, 6.288, 7.287], [4.486, 5.833, 12.423], [8.241, 3.122, 10.16], [1.317, 7.613, 8.177], [8.243, 8.357, 15.989], [0.813, 2.128, 5.446], [8.365, 6.8, 16.468], [2.126, 0.716, 7.339], [3.921, 0.348, 12.445], [3.592, 4.88, 13.491], [6.137, 9.443, 5.725], [7.889, 1.538, 9.938], [1.78, 7.243, 9.697], [2.828, 0.204, 11.248], [7.148, 8.169, 14.773], [2.329, 2.547, 14.1], [5.452, 5.758, 6.848], [7.379, 0.44, 11.059], [3.242, 7.932, 6.057], [4.287, 6.706, 6.241], [4.406, 8.167, 9.97], [4.372, 2.923, 6.25], [5.309, 5.519, 8.455], [9.532, 3.418, 12.934], [9.577, 9.034, 15.323], [4.297, 2.083, 19.946], [7.784, 5.52, 18.05], [2.549, 3.435, 21.894], [4.299, 4.849, 22.38], [4.573, 5.774, 18.538], [9.534, 3.188, 19.781], [4.298, 10.096, 22.393], [6.053, 5.961, 22.1], [5.872, 8.568, 19.687], [9.548, 3.431, 21.898], [0.798, 4.846, 22.38], [2.551, 8.621, 19.843], [1.148, 6.869, 16.747], [2.548, 0.709, 22.097], [9.653, 8.536, 19.772], [4.298, 8.722, 23.865], [2.41, 2.358, 16.074], [7.795, 3.473, 23.853], [4.188, 0.653, 18.406], [6.082, 1.534, 18.195], [9.55, 2.18, 23.482], [2.548, 8.683, 21.91], [4.295, 3.477, 23.851], [0.8, 10.094, 22.393], [4.096, 7.339, 19.739], [7.484, 4.373, 16.132], [0.747, 4.686, 20.188], [0.62, 5.812, 18.355], [5.998, 4.244, 18.212], [7.801, 4.847, 22.383], [0.798, 6.281, 23.911], [7.724, 9.47, 20.026], [4.299, 1.038, 23.91], [6.046, 3.436, 21.896], [6.046, 8.684, 21.91], [1.021, 7.404, 19.551], [7.889, 1.892, 19.893], [0.799, 1.036, 23.912], [0.802, 3.475, 23.851], [0.816, 2.226, 20.078], [2.549, 7.428, 23.489], [4.347, 4.574, 20.283], [7.804, 6.28, 23.914], [9.548, 0.704, 22.102], [6.051, 0.709, 22.1], [9.212, 6.796, 18.938], [7.863, 1.486, 16.157], [4.585, 6.606, 16.727], [0.81, 9.814, 20.325], [9.55, 5.959, 22.096], [9.547, 8.68, 21.908], [4.299, 6.282, 23.909], [6.132, 2.996, 19.84], [7.797, 10.094, 22.395], [6.049, 2.184, 23.48], [9.422, 2.156, 13.964], [2.56, 3.401, 19.785], [9.558, 1.956, 18.031], [4.176, 1.0, 16.385], [2.55, 2.185, 23.479], [4.276, 9.9, 20.278], [2.548, 5.961, 22.095], [2.615, 5.059, 18.37], [2.489, 9.724, 18.155], [8.005, 0.618, 18.02], [7.799, 1.035, 23.915], [9.55, 7.427, 23.489], [0.799, 8.722, 23.865], [6.051, 7.43, 23.491], [6.437, 6.813, 18.882], [7.794, 8.721, 23.867], [3.943, 3.806, 16.101], [9.496, 3.189, 16.016], [1.497, 1.041, 11.643], [1.097, 0.793, 16.24], [8.342, 0.21, 14.215], [9.691, 9.763, 18.223], [5.978, 0.189, 14.232], [5.208, 9.387, 18.0], [7.486, 5.906, 14.491], [2.591, 2.094, 18.188], [3.072, 3.116, 11.703], [3.077, 8.34, 15.221], [5.81, 2.699, 16.216], [5.707, 6.276, 13.337], [2.846, 5.76, 15.733], [0.82, 0.739, 18.522], [1.114, 3.913, 16.292], [7.813, 4.512, 20.124], [1.304, 9.034, 16.115], [7.472, 9.404, 16.944], [5.077, 8.948, 15.769]]}, "structure_after_r2SCAN": {"cell_angstrom": [10.5, 10.5, 29.0], "elements": "O Si O O O O Si O O O Si O O O Si O O Si O Si O Si O O O Si O Si Si O Si Si O O O O Si O O O O O Si O O O O O Si Si Si Si O O O O O O O O Si O O Si Si Si O O Si O Si O O Hf O Hf Hf Hf Hf O Hf O Hf Hf O O Hf O Hf O Hf O Hf O O Hf O O O Hf O Hf O O O O O O O O O O Hf O O O O O O O O O O O Hf Hf Hf O Hf O O Hf O O O O Hf O Hf O Hf O O O Ho O O Ho O O O Ho O O O Gd O Ho Gd O O Ho O Ho", "tags": "01010000100110100100010101110100001000111101111011010101101111101001001111221122122112121211222211111221222112212122211112221221111212111222212111111111111111111111", "positions_angstrom": [[2.121, 7.28, 5.085], [6.026, 8.364, 9.76], [10.264, 1.556, 7.82], [4.933, 2.674, 13.579], [2.691, 8.242, 7.574], [8.355, 8.876, 6.639], [4.831, 10.38, 5.969], [0.05, 10.174, 5.859], [6.214, 1.375, 11.768], [6.27, 8.581, 8.207], [0.687, 0.964, 6.596], [2.316, 9.247, 11.215], [1.475, 2.756, 9.726], [10.127, 7.461, 5.456], [2.985, 7.897, 10.655], [0.096, 8.623, 7.872], [5.405, 4.219, 6.235], [6.058, 5.425, 9.882], [1.073, 3.748, 7.425], [0.381, 2.865, 8.579], [3.674, 9.359, 5.39], [1.565, 2.713, 11.332], [3.021, 3.514, 5.562], [8.427, 3.432, 11.723], [0.8, 4.905, 5.101], [3.477, 3.373, 13.21], [9.502, 4.764, 17.975], [5.251, 1.125, 13.016], [0.868, 6.426, 5.669], [7.104, 4.218, 9.696], [1.425, 3.586, 5.849], [3.498, 0.993, 8.191], [4.831, 1.484, 5.494], [4.603, 10.494, 7.561], [6.701, 9.626, 10.495], [6.742, 6.724, 6.478], [9.913, 8.779, 6.41], [4.023, 2.496, 7.793], [3.387, 0.713, 9.784], [9.218, 4.881, 13.812], [8.46, 0.126, 12.181], [0.47, 3.598, 12.11], [6.857, 8.356, 6.721], [5.044, 5.115, 11.116], [3.354, 6.963, 11.924], [9.569, 3.535, 9.28], [6.677, 6.917, 10.206], [1.055, 6.288, 7.287], [4.502, 5.929, 12.422], [8.244, 3.159, 10.132], [1.317, 7.613, 8.177], [8.245, 8.609, 15.906], [0.813, 2.128, 5.446], [8.352, 7.076, 16.447], [2.126, 0.716, 7.339], [3.915, 0.417, 12.446], [3.573, 4.99, 13.452], [6.137, 9.443, 5.725], [7.9, 1.574, 9.919], [1.801, 7.27, 9.7], [2.818, 0.264, 11.253], [7.166, 8.36, 14.684], [2.36, 2.617, 14.029], [5.452, 5.758, 6.848], [7.395, 0.493, 11.056], [3.242, 7.932, 6.057], [4.287, 6.706, 6.241], [4.418, 8.266, 9.99], [4.372, 2.923, 6.25], [5.309, 5.519, 8.455], [9.535, 3.57, 12.892], [9.602, 9.264, 15.274], [4.215, 2.388, 19.842], [7.722, 5.814, 18.001], [2.45, 3.735, 21.785], [4.2, 5.149, 22.271], [4.504, 6.062, 18.464], [9.447, 3.496, 19.684], [4.2, 10.396, 22.285], [5.954, 6.261, 21.991], [5.776, 8.854, 19.605], [9.448, 3.731, 21.789], [0.7, 5.146, 22.271], [2.467, 8.92, 19.753], [1.139, 7.161, 16.677], [2.449, 1.009, 21.989], [9.558, 8.833, 19.694], [4.198, 9.022, 23.756], [2.33, 2.6, 16.001], [7.696, 3.774, 23.744], [4.123, 0.944, 18.304], [6.008, 1.833, 18.114], [9.45, 2.48, 23.373], [2.449, 8.983, 21.801], [4.196, 3.777, 23.742], [0.701, 10.395, 22.285], [4.004, 7.644, 19.618], [7.464, 4.682, 16.075], [0.672, 5.015, 20.099], [0.543, 6.148, 18.295], [5.922, 4.536, 18.126], [7.702, 5.147, 22.275], [0.699, 6.581, 23.802], [7.62, 9.757, 19.943], [4.2, 1.338, 23.802], [5.947, 3.737, 21.787], [5.947, 8.984, 21.802], [0.93, 7.73, 19.452], [7.804, 2.213, 19.809], [0.7, 1.337, 23.803], [0.702, 3.775, 23.742], [0.726, 2.566, 19.978], [2.45, 7.728, 23.38], [4.255, 4.873, 20.186], [7.705, 6.581, 23.805], [9.45, 1.004, 21.994], [5.952, 1.009, 21.991], [9.127, 7.082, 18.905], [7.807, 1.789, 16.083], [4.526, 6.851, 16.653], [0.723, 10.1, 20.235], [9.451, 6.259, 21.987], [9.448, 8.98, 21.8], [4.2, 6.582, 23.8], [6.046, 3.286, 19.746], [7.698, 10.394, 22.287], [5.95, 2.485, 23.372], [9.428, 2.35, 13.97], [2.473, 3.698, 19.679], [9.454, 2.266, 17.953], [4.103, 1.302, 16.317], [2.451, 2.485, 23.371], [4.179, 10.196, 20.175], [2.448, 6.261, 21.986], [2.534, 5.344, 18.268], [2.447, 9.989, 18.047], [7.911, 0.915, 17.917], [7.7, 1.336, 23.806], [9.451, 7.727, 23.38], [0.7, 9.022, 23.756], [5.952, 7.73, 23.382], [6.353, 7.11, 18.791], [7.695, 9.021, 23.758], [3.835, 4.064, 16.032], [9.423, 3.471, 15.955], [1.512, 1.129, 11.672], [1.028, 1.046, 16.16], [8.349, 0.427, 14.242], [9.552, 10.055, 18.162], [5.986, 0.353, 14.226], [5.193, 9.696, 17.912], [7.524, 6.141, 14.435], [2.518, 2.385, 18.106], [3.08, 3.223, 11.646], [3.124, 8.63, 15.136], [5.75, 3.0, 16.086], [5.716, 6.37, 13.349], [2.794, 5.98, 15.69], [0.73, 1.012, 18.43], [1.044, 4.144, 16.112], [7.725, 4.818, 20.029], [1.356, 9.311, 15.979], [7.437, 9.734, 16.754], [5.109, 9.158, 15.704]]}, "notes_on_the_results": {"known_limit": "Where our DFT code holds a lanthanide's 4f shell in the core, it uses pslibrary's PAW files with an added f projector. That projector was set by agreement with VASP, so a repeat in VASP isn't wholly independent. "}, "run_times": ["melt and quench of 2 cells with the learned potential PET-MAD, 64 runs (164 atoms): 2,476 to 5,236 s each on 4 vCPUs (AMD EPYC, Intel Xeon).", "r²SCAN relaxation in VASP, 128 runs (164 atoms): 1,748 to 6,874 s each on 16 vCPUs (AMD EPYC, Intel Xeon).", "HSE06 single point in VASP, 4 runs (164 atoms): 1,313 to 2,103 s each on 16 vCPUs (AMD EPYC, Intel Xeon)."]}